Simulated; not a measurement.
{"formula": "Sr3Ga3Si2", "space_group": "Cmcm", "property": "plasma frequency and Fermi velocity", "method": {"name": "r²SCAN", "program": "The DFT code and BoltzTraP2 26.3.1", "known_error": "In our tests on 28 metals, its plasma frequencies missed the measured ones by 13% in the median and were mostly too high, most of all in the magnets Fe and FeSn, at 1.7 and 2.6 times the measured."}, "notes": ["BoltzTraP2 interpolated the bands from 258 irreducible k-points. The sums over the Fermi surface are at 300 K, without spin–orbit coupling. The plasma frequency is Drude's, unscreened. All electrons are taken to have one mean free path λ, which isn't calculated. Correlations that make electrons heavier are left out."], "structure": {"cell": {"a": 4.182, "b": 12.02, "c": 16.292}, "sites": [["Sr", "4c", 0, 0.0356, 0.25], ["Sr", "8f", 0, 0.3397, 0.0927], ["Ga", "4c", 0, 0.7576, 0.25], ["Ga", "8f", 0, 0.0664, 0.0552], ["Si", "8f", 0, 0.3662, 0.6186]], "relaxed_in": "r²SCAN", "starting_structure": "a calculated one from the Alexandria database"}, "values": {"plasma_frequency_eV": 2.56, "rms_fermi_velocity_1e5_m_per_s": 4.29, "resistivity_times_mean_free_path_1e-16_ohm_m2": 36.9, "lowest_plasma_frequency_eV": 1.29, "highest_plasma_frequency_eV": 3.71, "resistivity_times_mean_free_path_along_best_axis_1e-16_ohm_m2": 19.3, "resistivity_times_mean_free_path_along_worst_axis_1e-16_ohm_m2": 95.5}, "ground_state": {"method": "r²SCAN", "program": "dft", "energy_above_hull_meV_per_atom": 54, "magnetic_order": "none"}, "notes_on_the_results": {"notes": ["The plasma frequency is 3.71 eV along a, 2.06 along b and 1.29 along c, with a root mean square of 2.56. On their own k-mesh, these sums have 0.35 states per eV and atom at the Fermi level.", "The resistivity times λ is 19.3 × 10⁻¹⁶ Ω m² along a, 52.5 along b and 95.5 along c, with a harmonic mean of 36.9."]}, "run_times": {"this_property": ["r²SCAN single point with band energies, 5 runs (16 atoms, 120 k-points): from 14 s (bands at 50 k-points) to 39 s (bands at 320 k-points) on 16 vCPUs (AMD EPYC), summing to 2.4 min.", "BoltzTraP2, band interpolation and Boltzmann transport, 3 runs (16 atoms, 7 bands): from 3 s (50 irreducible k-points) to 3 s (258 irreducible k-points) on 4 vCPUs (AMD EPYC), summing to 9 s.", "Together these used 40 vCPU-minutes."]}}